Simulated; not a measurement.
{"film": "amorphous In–Sn–Zn oxide (In:Sn:Zn = 1:1:1)", "atoms_in_a_cell": {"In": 20, "Sn": 20, "Zn": 20, "O": 90}, "method": "Plane-wave PAW calculations in our DFT code, on periodic amorphous cells of 52 to 72 metal atoms, which a learned potential quenched and r²SCAN relaxed. The other methods are single points there, and the nuclei are at rest. DD-PBE0 has 1/ε∞ of exact exchange, and HISS is a double range-separated hybrid. DD-RSH-CAM has Thomas and Fermi's range here, counting any filled outer d shells, which isn't fitted to ε(q) as the published method's is. In the gaps that share is 0.256 and that range 1.28 Å⁻¹, while for ε∞ DD-PBE0's share is 1.11 over r²SCAN's ε∞ of the cell. The structures are from the one k-point (¼, ¼, ¼), and the levels and masses from a 2×2×2 mesh that includes Γ. Permittivities are by perturbation theory, with the field on a shifted 2×2×2 mesh in r²SCAN, and at that one k-point in DD-PBE0, which lowered a hybrid's ε∞ by 1% in a cell of InGaZnO₄. The middle of the smooth cutoff is at 540 eV, or 510 in the hybrids and 570 in TASK, and the ageing's trials were at 330.", "film's_making": "The film is modelled by 6 cubic and periodic cells of 150 atoms, with no surface and no hydrogen of their own. They're fully oxidised (In at +3, Sn at +4, Zn at +2), so no cation dopes them, and they have no carriers. A learned potential cooled each from a melt, at 30 K/ps from 1,900 to 700 K, at no pressure. Its cations began mixed at random, and cells so small can't show whether they would separate. 1 more of this film's cells was dropped for beginning to crystallise. r²SCAN relaxed the cells to zero pressure, though a cube keeps a shear stress, mostly of 1 to 2 GPa, and aged them: it put a vacancy (neutral, and +2) or a proton at each O, or a hydride beside each metal atom, relaxed, undid that and relaxed again, and kept forms that were over 0.04 eV lower with no O–O or metal–metal bond. A wider search can still find lower ones. A sputtered or ALD film isn't made so, and its structure may differ.", "definitions": "The gap is from the highest filled level to the lowest empty one. The former is a localised tail state, so it isn't a Tauc gap. An edge's zero is the electrostatic potential within 0.5 Å of the O nuclei, less the free atom's, as a mean. It depends on the PAW datasets, so only changes between films in one method mean anything. Those aren't band offsets, since the zero moves with O's neighbours, as a core level does. The mass is the mean of three at the conduction band's minimum, with no carriers. The ions' part is harmonic and at fixed strain, and one soft mode can raise it greatly, so a film's is its cells' median. A metal atom is bonded to each O within 2.65 Å for In, 2.6 Å for Sn and 2.5 Å for Zn. The number of atoms that a state is spread over is the inverse of the sum of their shares' squares. Bragg strength is the mean of the three largest |⟨exp(ik·r)⟩|², and crystal-like atoms are counted by Steinhardt's q₆, each for the more ordered of the cations and the anions. A cell that passed 0.35 or 25% was dropped.", "known_errors": "The following tests are of the same methods in amorphous In–Ga–Zn oxides, and not in this film. In one cell of InGaZnO₄, Γ alone gave gaps within 0.05 eV (1.1%) of this mesh's in r²SCAN, TASK, HSE06, PBE0, DD-RSH-CAM and G₀W₀, and finer meshes raised r²SCAN's ε∞ by 0.4%. G₀W₀'s gap there, at Γ, was 21% wider from HSE06 than from r²SCAN. Before any ageing, eight cells of InGaZnO₄ that were three times as large had mean gaps at Γ 11 ± 4% narrower in r²SCAN and 7 ± 2% in HSE06 than eight of 168 atoms (with standard errors). So the gap isn't converged in size, probably since a larger cell holds a deeper tail state. In r²SCAN those cells were 1.3 ± 0.8% denser, and their mean bonds 0.1 to 0.2% longer. For ten cells drawn at random across the films, r²SCAN in VASP (at 600 eV, with its own PAW datasets) gave gaps at Γ 1.2 to 2.7% narrower than our DFT code's, and pressures of 0.8 to 1.1 GPa, which our DFT code's stiffnesses turn into 0.8 to 1.2% more volume. With harder datasets, at 750 eV and Γ alone, one of them had −0.6 GPa.", "lab_check": "Measured amorphous oxides with Sn, Si or Mg were compared with the nearest of our films, or with a mean of two. Films with W, Al, Hf or any other added cation weren't checked, nor were any masses, edges or permittivities. Four densities, of In–Si and In–Sn oxides, were 7.2% off in r²SCAN (root mean square), and their changes by 60% of the measured ones, which misses our bars of 5 and 50%. In–Si's three were 5 to 9% too high and In–Sn's 4% too low, but they were measured in different ways. With no bar set, ours were 16 and 21% denser than an ALD Sn–Zn oxide and SnO₂ from solution. The peaks of nine In–O, Sn–O and Zn–O bond lengths were 0.8% off (root mean square), within our bar of 2%. Against six measured gaps of oxides with Sn or Mg, HSE06's were 17 to 45% too narrow (31% on average), which misses our bar of 15%, r²SCAN's 63% and TASK's 36%, while DD-RSH-CAM's were on average 18% too wide. HISS's and DD-PBE0's were 12 and 15% off, either way (root mean squares). No method gave the changes from film to film better than guessing none, though the papers' ways of reading a gap differ by about as much as their films do. A measured gap is an extrapolated onset, which leaves out the tail states that set these.", "cell": 1, "structure_in_r²SCAN": {"cube's_side_Å": 12.3666, "positions_Å": ["In 8.405 8.313 10.921", "In 9.294 4.238 9.685", "In 2.791 3.771 6.971", "In 4.260 0.700 7.644", "In 10.337 8.705 2.178", "In 0.897 11.866 10.808", "In 4.315 3.525 0.524", "In 4.432 7.542 5.495", "In 6.872 5.531 11.205", "In 7.979 12.312 4.225", "In 9.523 4.077 6.461", "In 4.144 11.387 11.594", "In 10.750 11.622 8.576", "In 10.103 10.553 11.896", "In 4.397 9.525 1.922", "In 1.435 11.122 6.919", "In 1.329 7.810 6.707", "In 10.375 2.750 3.299", "In 11.335 11.878 2.143", "In 0.460 1.719 8.270", "Sn 9.141 9.774 6.772", "Sn 2.791 2.220 10.444", "Sn 7.055 11.189 9.396", "Sn 3.683 5.963 8.980", "Sn 6.527 1.769 10.498", "Sn 10.981 0.878 5.751", "Sn 1.520 2.476 1.813", "Sn 3.340 4.828 3.808", "Sn 1.510 9.203 3.762", "Sn 1.554 5.536 11.320", "Sn 6.711 7.388 8.194", "Sn 0.002 5.514 8.169", "Sn 2.686 6.798 1.433", "Sn 7.193 8.699 4.441", "Sn 7.950 1.049 1.241", "Sn 6.393 3.665 8.021", "Sn 6.371 4.996 5.254", "Sn 2.157 11.826 1.992", "Sn 11.990 5.171 2.056", "Sn 5.193 8.338 11.237", "Zn 2.304 1.185 5.072", "Zn 9.646 1.103 11.035", "Zn 6.053 6.716 1.730", "Zn 7.254 9.983 1.226", "Zn 0.851 9.166 0.148", "Zn 5.349 2.165 4.827", "Zn 10.918 6.500 11.581", "Zn 4.335 9.644 8.306", "Zn 11.978 3.175 11.367", "Zn 9.121 5.189 0.987", "Zn 5.329 0.461 2.449", "Zn 4.547 11.095 4.954", "Zn 0.131 4.367 5.060", "Zn 11.534 8.695 9.491", "Zn 6.677 3.825 2.188", "Zn 11.215 7.130 4.915", "Zn 2.036 8.817 9.728", "Zn 11.194 10.011 4.765", "Zn 9.009 6.018 3.622", "Zn 8.541 1.129 7.683", "O 0.629 3.683 7.592", "O 2.213 5.878 7.609", "O 10.751 1.252 7.802", "O 10.757 6.580 1.198", "O 10.389 5.080 8.079", "O 8.302 11.342 7.793", "O 5.758 0.302 4.370", "O 2.463 7.787 4.925", "O 8.477 1.792 3.005", "O 12.040 8.307 3.508", "O 11.605 10.041 0.879", "O 0.544 11.900 8.622", "O 9.703 0.148 0.645", "O 4.280 5.400 5.558", "O 2.004 10.924 0.138", "O 0.570 9.709 10.556", "O 0.749 1.820 10.424", "O 3.284 10.476 3.497", "O 8.437 3.152 7.946", "O 2.529 7.000 10.214", "O 0.533 4.170 0.366", "O 6.851 7.461 12.105", "O 6.796 5.553 7.268", "O 12.353 6.082 6.146", "O 4.297 7.777 0.598", "O 4.482 4.312 8.209", "O 5.332 11.296 8.212", "O 6.437 9.046 9.537", "O 3.120 5.296 0.170", "O 3.842 9.549 10.345", "O 10.466 8.264 11.022", "O 0.168 3.360 2.993", "O 0.205 7.504 8.453", "O 6.059 2.034 1.542", "O 4.165 6.387 2.812", "O 4.752 2.576 11.013", "O 11.119 0.863 3.754", "O 10.772 11.281 6.313", "O 8.910 1.055 5.741", "O 3.235 11.867 6.191", "O 5.968 12.217 10.852", "O 5.581 9.982 0.083", "O 8.046 10.411 5.073", "O 4.126 11.813 1.377", "O 2.932 0.162 10.377", "O 5.909 4.840 0.562", "O 6.287 8.774 2.545", "O 1.479 5.796 2.735", "O 10.351 3.865 1.590", "O 2.011 3.931 5.017", "O 2.258 8.717 1.943", "O 8.851 7.910 3.549", "O 10.199 9.648 8.521", "O 1.040 7.125 0.150", "O 6.318 6.894 4.658", "O 2.660 2.212 0.149", "O 7.953 2.041 11.918", "O 8.891 9.216 0.687", "O 2.440 1.099 3.144", "O 6.423 3.164 6.101", "O 8.374 4.790 4.946", "O 7.703 5.500 2.244", "O 5.870 1.768 8.521", "O 0.735 10.973 3.097", "O 5.467 3.899 3.747", "O 10.955 3.033 5.380", "O 7.638 8.390 6.744", "O 3.198 3.514 2.337", "O 0.565 0.723 1.241", "O 10.421 2.750 10.488", "O 2.512 4.263 10.067", "O 10.130 10.601 3.246", "O 0.714 9.689 5.616", "O 0.678 0.823 6.157", "O 7.184 11.778 2.136", "O 5.284 6.549 10.082", "O 12.128 5.376 10.326", "O 9.090 5.403 11.458", "O 10.971 5.470 3.841", "O 7.053 3.822 9.986", "O 2.692 1.963 8.388", "O 2.413 9.374 7.832", "O 3.800 2.095 5.991", "O 11.035 11.992 10.650", "O 4.706 7.606 7.691", "O 8.135 0.745 9.616", "O 10.394 8.565 5.845", "O 8.004 6.720 9.537", "O 8.362 10.420 10.717", "O 5.367 9.375 5.175"], "greatest_shear_stress_from_being_held_cubic_GPa": 1.6}, "network_in_r²SCAN": {"percent_of_atoms_by_their_number_of_bonds": {"In": {"4": 5, "5": 30, "6": 60, "7": 5}, "Sn": {"5": 5, "6": 95}, "Zn": {"4": 70, "5": 25, "6": 5}, "O": {"3": 46, "4": 54}}, "bonds'_quartiles_Å": {"In–O": [2.117, 2.178, 2.251], "Sn–O": [2.026, 2.065, 2.109], "Zn–O": [1.944, 2.012, 2.101]}, "percent_of_linked_polyhedra_that_share": {"a corner": 72, "an edge": 27, "a face": 1}, "radius_of_a_cell's_widest_void_to_the_nuclei_Å": 2.4, "Bragg_strength": 0.18, "percent_of_crystal-like_atoms": 18, "mean_Bader_charges_e": {"In": 1.95, "Sn": 2.54, "Zn": 1.32, "O": -1.29}}, "edge_states_in_HSE06": {"highest_filled": {"atoms_that_it_is_spread_over": 4, "percent_on": {"In": 1, "Sn": 1, "Zn": 6, "O": 92}}, "lowest_empty": {"atoms_that_it_is_spread_over": 139, "percent_on": {"In": 19, "Sn": 16, "Zn": 13, "O": 52}}}, "warnings_on_these_values": ["permittivities: soft_polar_mode", "DD-PBE0's ε∞: coarse_field_mesh"], "values": {"gap, in eV": {"r²SCAN": 0.94, "TASK": 1.81, "HSE06": 1.99, "HISS": 2.98, "DD-PBE0": 2.75, "DD-RSH-CAM": 3.55}, "valence edge against a reference at the O atoms, in eV": {"r²SCAN": -9.97, "TASK": -10.46, "HSE06": -10.76, "HISS": -11.82, "DD-PBE0": -11.22, "DD-RSH-CAM": -12.03}, "conduction edge against a reference at the O atoms, in eV": {"r²SCAN": -9.02, "TASK": -8.65, "HSE06": -8.76, "HISS": -8.84, "DD-PBE0": -8.47, "DD-RSH-CAM": -8.47}, "electron's effective mass, in m₀": {"r²SCAN": 0.206, "TASK": 0.254, "HSE06": 0.229}, "optical permittivity ε∞": {"r²SCAN": 4.38, "DD-PBE0": 3.92}, "ions' part of the static permittivity": {"r²SCAN": 11.4}, "density, in g/cm³": {"r²SCAN": 6.51}, "mean In–O bond, in Å": {"r²SCAN": 2.194}, "mean Sn–O bond, in Å": {"r²SCAN": 2.09}, "mean Zn–O bond, in Å": {"r²SCAN": 2.038}, "mean number of bonds of In": {"r²SCAN": 5.65}, "mean number of bonds of Sn": {"r²SCAN": 5.95}, "mean number of bonds of Zn": {"r²SCAN": 4.35}, "mean number of bonds of O": {"r²SCAN": 3.54}}, "ageing_in_r²SCAN": {"trials": 330, "distinct_lower_forms_found,_summed_over_their_rounds": 0, "lower_forms_taken": 0, "each_cell's_fall_in_energy_eV": [0.0], "like_trials_afterwards_at_random_sites": 24, "falls_of_over_0.04_eV_in_those": []}, "note_on_the_runs": "A run of the ageing, or of its test, holds up to about 50 relaxations, of which only the longest gives the steps and atoms below. A figure in a warning there is one run's.", "run_times": ["anneals by molecular dynamics, and relaxations with a learned potential, and not DFT, 3 runs (150 atoms): 143 to 735 s each on one shared H100.", "r²SCAN relaxation of the atoms and the volume, in our DFT code (150 atoms): 46 s on 16 vCPUs (AMD EPYC).", "rough r²SCAN relaxations that age the cell, in our DFT code, 110 runs (149 to 151 atoms): 182 to 2,501 s each on 8 vCPUs (AMD EPYC, Intel Xeon).", "permittivities by perturbation theory, in r²SCAN and then DD-PBE0, in our DFT code (150 atoms): 70 s on one H100.", "single points in r²SCAN, TASK, HSE06, HISS, DD-PBE0, DD-RSH-CAM, with the search for lower states, in our DFT code (150 atoms): 175 s on one H100.", "effective masses by perturbation theory, in r²SCAN, TASK and HSE06, in our DFT code (150 atoms): 21 s on one H100.", "r²SCAN relaxations that test the cell's ageing, in our DFT code (149 atoms): 1,991 s on 16 vCPUs (Intel Xeon)."]}